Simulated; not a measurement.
{"formula": "LaCoTeO6", "space_group": "P312", "property": "relaxed structure and formation energy", "method": {"name": "r²SCAN+U (U = 2.3 eV on Co)", "program": "dft", "known_error": "On oxides and halides with a U in our tests, it missed measured formation enthalpies by 0.03 eV per atom and volumes by 1% on average. Its competing phases and elements may have used any of our builds. Put on one zero, their energies agreed within 0.13 meV per atom in nine of ten, but about one magnetic run in fifty ended in another state."}, "notes": ["A learned potential took the relaxation's first steps, and DFT finished it. No distortion of lower symmetry was looked for, except any that an order of spins or orbitals brings, so the crystal may be unstable against one.", "The values with spin–orbit coupling rest on a further run, with no atom moved. All the others leave it out.", "The hull is built from a list of measured and predicted phases of these elements, in the same method. Most of those were relaxed by a learned potential and then loosely by DFT, which in a few left the potential's cell as it was.", "The energies of the metals with a U, and of O₂, F₂ and Cl₂, each have a shift that is fitted to measured formation enthalpies.", "Our list of phases has no other structure of this formula, so none was compared.", "In a compound of low-spin Fe, Co or Ni without moments, the gap in r²SCAN+U can be too wide as well as too narrow."], "values": {"formation_energy_eV_per_atom": -2.065, "energy_above_hull_meV_per_atom": 0, "band_gap_eV": 3.12, "gap_is_direct": true, "least_direct_gap_eV": 3.12, "density_g_per_cm3": 6.01, "volume_Å3_per_atom": 12.94, "magnetic_order": "none", "formation_energy_with_spin_orbit_eV_per_atom": -2.058, "band_gap_with_spin_orbit_eV": 3.08, "least_direct_gap_with_spin_orbit_eV": 3.08, "dimensions_of_bonding": 3, "is_polar": false, "nearest_neighbours_Å": {"Co–O": 1.92, "Te–O": 1.93, "La–O": 2.44}, "neighbours": {"La": "6 O at 2.44 Å [LaO₆ octahedron, angles 84 to 97°]", "Co": "6 O at 1.92 Å [CoO₆ octahedron, angles 82 to 96°]", "Te": "6 O at 1.93 Å [TeO₆ octahedron, angles 81 to 96°]", "O": "1 Co at 1.92 Å, 1 Te at 1.93 Å (Co–O–Te 99°) and 1 La at 2.44 Å"}, "shortest_distances_of_other_pairs_Å": {"La–Co": 3.93}, "lowest_mixture_of_other_formulas": [{"formula": "La2TeO6", "space_group": "P2_12_12_1", "share_of_atoms": 0.5, "formation_energy_eV_per_atom": -2.84, "structure_is_from": "the Materials Project"}, {"formula": "CoTeO4", "space_group": "P2_1/c", "share_of_atoms": 0.333, "formation_energy_eV_per_atom": -1.258, "structure_is_from": "the Materials Project"}, {"formula": "Co3O4", "space_group": "Fd-3m", "share_of_atoms": 0.13, "formation_energy_eV_per_atom": -1.309, "structure_is_from": "the Materials Project"}, {"formula": "O2", "share_of_atoms": 0.037}], "energy_above_that_mixture_meV_per_atom": -56}, "structure": {"cell": {"a": 5.055, "c": 5.265}, "sites": [["La", "1a", 0, 0, 0], ["Co", "1d", "1/3", "2/3", 0.5], ["Te", "1f", "2/3", "1/3", 0.5], ["O", "6l", 0.0017, 0.3734, 0.7042]], "relaxed_in": "r²SCAN+U (U = 2.3 eV on Co)", "before_relaxation": {"source": "a calculated one from the Alexandria database", "space_group": "P312", "cell": {"a": 5.109, "c": 5.272}, "sites": [["La", "1a", 0, 0, 0], ["Co", "1d", "1/3", "2/3", 0.5], ["Te", "1f", "2/3", "1/3", 0.5], ["O", "6l", 0.0028, 0.3737, 0.7069]]}}, "notes_on_the_results": {"notes": ["Through its 6 O, La shares corners with 6 Co and 6 Te. Through its 6 O, Co shares edges with 3 Te, and corners with 6 La. Through its 6 O, Te shares edges with 3 Co, and corners with 6 La.", "The formation energy is relative to double hcp La, Co's fitted energy, trigonal Te and O₂'s fitted energy.", "The relaxed crystal is itself among the listed phases, one from Alexandria.", "This is the lowest state found from five collinear starts. With the two compared states relaxed and with the full k-points, this state lies 403 meV per Co below parallel spins. Of the final runs with clear moments, the lowest is antiferromagnetic, with moments of up to 3.0 μB, and lies 385 meV per Co above the ground state.", "Occupations of the d shells' natural orbitals, out of 1 for each spin, with U = 2.3 eV on Co: Co, 0.99 × 3, 0.32 × 2 in both spins.", "A run that starts from free atoms' orbitals, with high parallel spins, ends instead in another insulating state with moments of 3.0 μB. That lies 94 meV per atom above the lowest state that a search of the orbitals finds, with both on a starting guess that a learned potential had relaxed and DFT hadn't.", "The band gap is direct, at a point near k = (0.33, 0.33, 0.02). The conduction bands are as low at a point near k = (0.67, −0.33, 0.21), to within 0.01 eV. Here k is in the reciprocal axes of the conventional cell."]}, "run_times": {"relaxation_and_ground_state": ["The learned potential PET-OMat, first guess at the structure, which DFT may not use (9 atoms): 11 s on 4 vCPUs (AMD EPYC).", "r²SCAN+U single point, 10 runs: from 7 s (9 atoms, 4×4×4 k-mesh, light settings) to 29 s (9 atoms, 7×7×7 k-mesh, spin-polarised) on 4 vCPUs (AMD EPYC), summing to 2.5 min.", "r²SCAN+U single point, 3 runs (18 atoms, spin-polarised): from 18 s (96 k-points, light settings) to 30 s (175 k-points) on 16 vCPUs (AMD EPYC), summing to 68 s.", "r²SCAN+U search for the lowest filling of the orbitals, 2 runs (9 atoms, 3×3×3 k-mesh, spin-polarised, light settings): 64 s to 2.2 min each on 4 vCPUs (AMD EPYC).", "r²SCAN+U relaxation, 2 runs (9 atoms): 18 s (96 k-points, 6 steps) and 27 s (81 k-points, spin-polarised, 7 steps) on 4 vCPUs (AMD EPYC).", "r²SCAN+U relaxation (18 atoms, 36 k-points, spin-polarised, 16 steps): 38 s on 16 vCPUs (AMD EPYC).", "r²SCAN+U single point with band energies, 3 runs (9 atoms, 448 k-points): from 15 s (bands at 25 k-points) to 22 s (bands at 63 k-points) on 4 vCPUs (AMD EPYC), summing to 58 s.", "r²SCAN+U+SOC single point with band energies (9 atoms, 4×4×4 k-mesh, bands at 11 k-points): 34 s on 4 vCPUs (AMD EPYC).", "Together these used 61 vCPU-minutes."]}}